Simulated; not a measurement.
{"formula": "C10H10Cl2N2", "space_group": "P-1", "property": "orbital make-up of the electronic states", "method": {"name": "r²SCAN+rVV10, with Löwdin's projections of the states", "program": "our DFT code", "known_error": "In our tests on 61 crystals, our DFT code and VASP agreed within 0.05 eV on a centre and 1 point on a share nine times in ten, but another choice of orbitals often changes a share by 10 to 60% of itself, and typically moves a centre by 0.1 eV, or by 0.3 for an early metal's d and 0.7 for a metal's p."}, "notes": ["Our DFT code projects the states on free atoms' orbitals, made orthogonal by Löwdin's method, and our own script averages over energy, so counts and shares are approximate.", "A shell's centre is the mean energy of the middle 80% of its filled states, over all its element's atoms, and its marks are the means around their 10% and 90% points. Its count includes its share of the bonds, so a formally empty shell has one too.", "What a shell has below the lowest energy that is counted, as in the 2s bands of N, O and F, is left out, so its count can be short.", "Energies are from the valence-band top, and states are counted down to −12 eV. A shell may have gaps between its marks, so its centre is a mean and needn't be a level. Weight in a distant band can pull a mark far out, and the centre too.", "The shares of the highest filled and the lowest empty state are means over any states that are degenerate with them. Those within 0.3 eV can differ, since a flatter band nearby can outweigh that state.", "The rest of the states lies in shells that aren't named, such as most elements' outer s, or in no orbital, as between the atoms.", "The remaining notes are on the crystal's structure and ground state.", "In a crystal of molecules, the gap in r²SCAN+rVV10 was typically 35 to 45% narrower than by G₀W₀ in our tests."], "values": {"filled_shells": {"C 2p": {"electrons_per_atom": 2.8, "centre_eV": -4.95, "lower_mark_eV": -9.1, "upper_mark_eV": -1.1}, "H 1s": {"electrons_per_atom": 0.7, "centre_eV": -5.24, "lower_mark_eV": -9.7, "upper_mark_eV": -2.7}, "N 2p": {"electrons_per_atom": 3.4, "centre_eV": -4.21, "lower_mark_eV": -9.3, "upper_mark_eV": -0.7}, "Cl 3p": {"electrons_per_atom": 5.1, "centre_eV": -3.26, "lower_mark_eV": -6.6, "upper_mark_eV": -1.5}}, "shares_within_0.3_eV_of_the_valence_band_top_percent": {"C 2p": 66, "N 2p": 17, "Cl 3p": 16, "H 1s": 1, "the rest": 1}, "shares_within_0.3_eV_of_the_conduction_band_bottom_percent": {"C 2p": 85, "N 2p": 6, "Cl 3p": 2, "H 1s": 1, "the rest": 6}, "shares_of_the_highest_filled_state_percent": {"C 2p": 63, "Cl 3p": 20, "N 2p": 15, "H 1s": 1, "the rest": 1}, "shares_of_the_lowest_empty_state_percent": {"C 2p": 85, "N 2p": 5, "H 1s": 2, "Cl 3p": 1, "the rest": 7}}, "structure": {"cell": {"a": 6.06, "b": 9.324, "c": 9.714, "alpha": 107.94, "beta": 91.24, "gamma": 102.45}, "sites": [["C", "2i", -0.0036, 0.5005, 0.2084], ["C", "2i", 0.0115, 0.246, 0.7857], ["C", "2i", 0.1156, 0.3799, 0.7565], ["C", "2i", 0.116, 0.287, 0.1691], ["C", "2i", 0.1935, 0.7649, 0.1482], ["C", "2i", 0.2059, 0.5119, 0.1468], ["C", "2i", 0.2513, 0.6814, 0.5654], ["C", "2i", 0.2628, 0.7189, 0.7297], ["C", "2i", 0.3048, 0.645, 0.1136], ["C", "2i", 0.4641, 0.7702, 0.521], ["H", "2i", 0.1124, 0.1695, 0.1659], ["H", "2i", 0.1013, 0.7123, 0.5285], ["H", "2i", 0.2288, 0.5563, 0.5129], ["H", "2i", 0.2765, 0.3885, 0.7097], ["H", "2i", 0.288, 0.8436, 0.7821], ["H", "2i", 0.4052, 0.6841, 0.7709], ["H", "2i", 0.3837, 0.261, 0.446], ["H", "2i", 0.4597, 0.6546, 0.0595], ["H", "2i", 0.454, 0.7468, 0.4037], ["H", "2i", 0.4875, 0.8953, 0.5722], ["N", "2i", 0.0574, 0.6458, 0.7796], ["N", "2i", 0.2774, 0.3763, 0.1244], ["Cl", "2i", 0.1408, 0.0915, 0.7404], ["Cl", "2i", 0.3105, 0.9302, 0.1044]], "relaxed_in": "r²SCAN+rVV10", "starting_structure": "a measured one from the Crystallography Open Database"}, "ground_state": {"method": "r²SCAN+rVV10", "program": "our DFT code", "energy_above_hull_meV_per_atom": 287, "magnetic_order": "none"}, "notes_on_the_results": {"notes": ["The remaining notes are on the crystal's structure and ground state.", "Its volume ends 7% smaller than in the measured structure from which it began. The calculation leaves out thermal and zero-point expansion.", "Another structure of this formula, a measured one (COD 7114911) in space group C2/c, made of separate Cl and C₁₀H₁₀N₂ groups, lies 65 meV per atom below the crystal."]}, "run_times": {"this_property": ["Our DFT code, r²SCAN+rVV10 single point with density of states (48 atoms, 45 k-points, 420-point k-mesh for the density of states): 2.6 min on 16 vCPUs (Intel Xeon)."]}}